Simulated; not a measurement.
{"formula": "YW2Si2", "space_group": "I4/mmm", "property": "electric field gradients and quadrupole couplings", "method": {"name": "r²SCAN", "program": "dft", "known_error": "In our tests on 74 crystals, 83 quadrupole couplings of various elements lay typically 10% from the measured ones, and within 25% four times in five, though small ones can be far off."}, "notes": ["The gradients are for atoms at rest. Vzz is the tensor's principal value of largest size.", "Spin–orbit coupling is left out, which can move the gradients at and beside W. In our tests it moved some heavy elements' by next to nothing, and Bi's in Bi₂Se₃ by over half.", "We haven't compared a gradient at W with measurement, so the known error doesn't cover it."], "caution": "Some of these results are doubtful; see the notes after them.", "structure": {"cell": {"a": 3.959, "c": 11.177}, "sites": [["Y", "2a", 0, 0, 0], ["W", "4d", 0, 0.5, 0.25], ["Si", "4e", 0, 0, 0.3929]], "relaxed_in": "r²SCAN", "starting_structure": "a calculated one from the Open Quantum Materials Database"}, "values": {"sites": {"Y": {"Vzz_1e21_V_per_m2": -6.07, "asymmetry": 0.0}, "W": {"Vzz_1e21_V_per_m2": 12.9, "asymmetry": 0.0}, "Si": {"Vzz_1e21_V_per_m2": 1.28, "asymmetry": 0.0, "Vzz_axis": "along c (towards a neighbouring Si)"}}}, "ground_state": {"method": "r²SCAN", "program": "dft", "energy_above_hull_meV_per_atom": 89, "magnetic_order": "none"}, "notes_on_the_results": {"notes": ["By Löwdin's projections, Si's p orbital along the axis of Vzz holds 0.96 electrons, and the two across it 1.08 each on average. These counts move charge from anions to cations, so they compare only between sites with like neighbours, and to about 0.03 electron. In our tests an imbalance of under 0.2 electron followed the gradient poorly.", "At Y and W, a coarser mesh of k-points may change the gradient by up to a quarter, or by 0.04 × 10²¹ V/m² where it is small."]}, "run_times": {"this_property": ["r²SCAN single point with electric field gradients, 2 runs (5 atoms): 12 s (2,048 k-points) and 17 s (4,608 k-points) on 4 vCPUs (AMD EPYC).", "r²SCAN single point (5 atoms, 972 k-points): 6 s on 4 vCPUs (AMD EPYC).", "Together these used 2.3 vCPU-minutes."]}}